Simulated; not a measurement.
{"formula": "CaGa2Se4", "space_group": "Fddd", "property": "point defect", "of": {"defect": "interstitial Se"}, "method": {"name": "r²SCAN supercell at one k-point, searched from several starting structures in PBEsol, corrected for its size, and set against HSE06's band edges", "program": "VASP 6.6.1, with our DFT code for the band edges and the permittivity, and pydefect 0.10.1 for the correction"}, "notes": ["Charges from +2 to −2 were calculated, in a supercell of 56 atoms whose images lie 12.3 Å apart. There, at one mean-value k-point, away from Γ, VASP relaxed 20 defect structures with PBEsol, and then, with r²SCAN, the best at each charge that the defect held. A relaxation stops, often at its first step in the second functional, once it is predicted to gain under 4 meV more in the first or 8 meV in the second, and that gain is counted. One that runs out of steps may have up to 50 meV left. The size correction (after Kumagai and Oba) uses a static permittivity of 9.8 to 12.6 by axis.", "The remaining notes are on the crystal's structure and ground state.", "The gap in r²SCAN is typically 20 to 30% too narrow, by our tests."], "structure": {"origin_choice": 2, "cell": {"a": 12.737, "b": 21.107, "c": 21.213}, "sites": [["Ca", "8a", 0.125, 0.125, 0.125], ["Ca", "8b", 0.125, 0.125, 0.625], ["Ca", "16g", 0.125, 0.125, 0.3729], ["Ga", "32h", 0.0848, 0.3044, 0.2497], ["Ga", "32h", 0.1237, 0.2612, 0.7506], ["Se", "32h", 0.0021, 0.0932, 0.2486], ["Se", "32h", 0.016, 0.083, 0.7514], ["Se", "32h", -0.0016, 0.2502, 0.1631], ["Se", "32h", 0.0016, 0.2501, 0.6636]], "relaxed_in": "r²SCAN", "starting_structure": "a measured one from the Crystallography Open Database"}, "values": {"host_band_gap_eV": 3.03, "stable_charges": [2, 0, -2], "transition_levels": [{"charges": "+2/0", "above_valence_band_eV": 0.82, "below_conduction_band_eV": 2.21}, {"charges": "0/-2", "above_valence_band_eV": 1.84, "below_conduction_band_eV": 1.19}], "formation_energy_with_fermi_level_at_valence_band_top_eV": {"+2": -0.53, "+1": 0.56, "0": 1.11, "-1": 3.32, "-2": 4.8}, "formation_energy_with_fermi_level_in_mid_gap_eV": 1.11, "growth_for_these_energies": {"favours_the_defect": "most", "chemical_potentials_from_elements_at_0_K_eV": {"Se": 0.0}, "in_equilibrium_with": ["elemental Se"]}, "opposite_growth": {"chemical_potentials_from_elements_at_0_K_eV": {"Se": -0.81}, "in_equilibrium_with": ["solid CaSe from the Materials Project", "solid GaSe from the Materials Project"], "adds_to_formation_energy_eV": 0.81}, "capture_of_a_carrier": {"charge_before": -1, "captures": "electron", "zero_phonon_line_eV": 1.56, "relaxation_energy_eV": 0.56, "mean_phonon_energy_meV": 16, "huang_rhys_factor": 34.1, "classical_barrier_to_nonradiative_capture_eV": 0.45, "emission_peak_if_radiative_eV": 1.0, "emission_width_at_300_K_eV": 0.41}}, "ground_state": {"method": "r²SCAN", "program": "our DFT code", "energy_above_hull_meV_per_atom": 0, "magnetic_order": "none"}, "notes_on_the_results": {"notes": ["Aligned by the mean electrostatic potential, HSE06's valence-band top lies 0.28 eV below r²SCAN's, and its conduction-band bottom 0.31 eV above r²SCAN's, whose gap is 2.44 eV with the supercell's settings. Unless it is said below, a deep level stays put while those edges move, so its depth changes by that edge's shift.", "The level (+2/0) takes more than one electron at once (negative U), and there the charge +1 lies 0.27 eV higher. The level (0/−2) takes more than one electron at once (negative U), and there the charge −1 lies 0.36 eV higher.", "At a charge of −2, it has 2 Ga at 2.55 Å and 2 Ca at 2.89 Å. At a charge of 0, it has 1 Se at 2.33 Å and 1 Ga at 2.41 Å, and one Se atom has moved 1.0 Å away from it. At a charge of +2, it has 4 Se at 2.66 to 2.79 Å and 1 Ca at 2.99 Å, and one Ca atom has moved 1.4 Å away from it.", "At a charge of −1 the defect can capture an electron from the conduction-band bottom, which frees 1.56 eV. The atoms then move, by 4.9 amu^½ Å in mass-weighted distance, and give 0.56 eV to phonons, so the emission peaks at 1.00 eV. Of that relaxation, 0.12 eV is the correction for the cell's size, mostly for the ions' polarisation beyond it. The motion and its forces are only those within the cell. By the forces that set off that motion, the phonons' mean energy is 16 meV, and so the Huang–Rhys factor is 34. That makes the band 0.22 eV wide at half its height in the cold, and 0.41 eV at 300 K. The two states' parabolas cross 0.45 eV up, which is the classical barrier to capture without light. Any error in HSE06's gap passes into these energies. This capture is at the level (−1/−2), 1.48 eV above the valence-band top and 1.56 eV below the conduction-band bottom. That isn't among the levels above, since the state at a charge of −1 misses being stable by 0.36 eV where it comes nearest. In that state, with one unpaired electron and 63% of the atoms' spin on one Se, it has 2 Ga at 2.79 to 2.83 Å, 2 Ca at 2.94 Å and 4 Se at 3.19 to 3.37 Å. Stiff modes rule the phonons' mean energy, so the Huang–Rhys factor is a lower bound. In our tests in GaN, this method's emission peaks were 0.15 to 0.9 eV too low.", "With the Fermi level less than 0.26 eV above the valence-band top, or less than 0.63 eV below the conduction-band bottom, its energy is below zero, so it would form until it had pushed the Fermi level back.", "Each charge's spin was chosen at a k-point that splits degenerate levels, and in PBEsol unless another came close there, so a higher one may be the true one. Only its likeliest places were calculated, so a lower one may have been missed. Only the nearest neighbours are listed, so longer bonds may be left out. HSE06 often makes so wide a gap too narrow, by a few tenths of an eV or, in the widest, by over 2 eV, so levels may lie further from one edge or both than is given, and one just inside the true gap may be missed. The edges' error also passes into the formation energies of charged states, and of those with a shallow or localised carrier.", "The remaining notes are on the crystal's structure and ground state.", "An estimate puts this formula's other structure higher. It rests on a stored DFT result in our DFT code's r²SCAN+rVV10, shifted by a fit to the scale of our DFT code's r²SCAN. Only the shift depends on a structure that a learned potential relaxed."], "on_the_method": {"known_error": "This sort of defect wasn't checked systematically, but donors' levels deeper than 0.1 eV were 0.4 eV from measured ones on average, and anion vacancies' 0.6 eV; formation energies were 0.5 eV off for Schottky and Frenkel pairs, nearly all in halides, and a like calculation of neutral oxygen vacancies was 0.8 eV off."}}, "run_times": {"this_property": ["Our DFT code, r²SCAN single point (56 atoms, 2×2×2 k-mesh): 39 s on 4 vCPUs (AMD EPYC).", "Our DFT code, HSE06 single point with band energies (56 atoms, 4 k-points, bands at 3 k-points): 15 min on 32 vCPUs (AMD EPYC).", "Our DFT code, r²SCAN single point with band energies (56 atoms, 3×3×3 k-mesh, bands at 4 k-points): 35 s on 16 vCPUs (AMD EPYC).", "Our DFT code, r²SCAN DFPT Γ-point phonons, permittivity and Born charges with their ground state (56 atoms, 16 k-points, further k-points of its own for the field's response): 9.6 min on 16 vCPUs (AMD EPYC).", "pydefect, finite-size charge corrections, 19 runs: 2 to 3 s each on 4 vCPUs (AMD EPYC), summing to 44 s.", "Its runs, timed or not, include those on the perfect crystal, and any on an element, but not those behind its hull of competing phases."]}}